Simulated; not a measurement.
{"formula": "Zr4O5N2", "space_group": "I4cm", "property": "relaxed structure and formation energy", "method": {"name": "r²SCAN", "program": "dft", "known_error": "On oxides and halides in our tests, it missed measured formation enthalpies by 0.07 eV per atom and volumes by 1% on average. Its competing phases and elements may have used any of our builds. Put on one zero, their energies agreed within 0.13 meV per atom in nine of ten, but about one magnetic run in fifty ended in another state."}, "notes": ["A learned potential took the relaxation's first steps, and DFT finished it. No distortion of lower symmetry was looked for, except any that an order of spins or orbitals brings, so the crystal may be unstable against one.", "The hull is built from a list of measured and predicted phases of these elements, in the same method. Most of those were relaxed by a learned potential and then loosely by DFT, which in a few left the potential's cell as it was.", "In our tests the cohesive energies of 22 transition metals missed by 0.4 eV per atom on average, and a compound carries its elements' errors in proportion.", "A label such as Zr1 counts that element's sites, in the structure's order.", "The formation energy is relative to ω-Zr (lower in r²SCAN than its usual form), O₂ molecules and N₂ molecules.", "The relaxed crystal is itself among the listed phases, one from the Materials Project.", "The gap in r²SCAN is typically 20 to 30% too narrow, by our tests."], "caution": "Some of these results are doubtful; see the notes after them.", "values": {"formation_energy_eV_per_atom": -3.133, "energy_above_hull_meV_per_atom": 1, "cohesive_energy_eV_per_atom": 7.36, "band_gap_eV": 2.76, "gap_is_direct": false, "least_direct_gap_eV": 2.9, "density_g_per_cm3": 5.97, "volume_Å3_per_atom": 11.95, "magnetic_order": "none", "dimensions_of_bonding": 3, "is_polar": true, "nearest_neighbours_Å": {"Zr–N": 2.12, "Zr–O": 2.14}, "neighbours": {"Zr1": "8 O (4 at 2.17 and 4 at 2.28 Å) [distorted ZrO₈ cube]", "Zr2": "4 N (2 at 2.12 and 2 at 2.15 Å) and 2 O at 2.29 Å", "Zr3": "5 O (2 at 2.14, 1 at 2.21 and 2 at 2.28 Å) and 2 N at 2.14 and 2.17 Å", "Zr4": "2 N at 2.15 and 2.21 Å and 5 O at 2.15 to 2.22 Å", "O1": "4 Zr (2 at 2.18, 1 at 2.21 and 1 at 2.29 Å)", "O2": "4 Zr at 2.14 to 2.20 Å", "O3": "4 Zr (1 at 2.21, 1 at 2.22 and 2 at 2.28 Å)", "N1": "4 Zr (1 at 2.15, 1 at 2.17 and 2 at 2.21 Å)", "N2": "4 Zr (1 at 2.12, 1 at 2.14 and 2 at 2.15 Å)"}, "shortest_distances_of_other_pairs_Å": {"Zr–Zr": 3.26}, "lowest_mixture_of_other_formulas": [{"formula": "ZrO2", "space_group": "P2_1/c", "share_of_atoms": 0.545, "formation_energy_eV_per_atom": -3.742, "structure_is_from": "the Materials Project"}, {"formula": "Zr2ON2", "space_group": "P1", "share_of_atoms": 0.455, "formation_energy_eV_per_atom": -2.404, "structure_is_from": "the Materials Project"}], "energy_above_that_mixture_meV_per_atom": 1}, "structure": {"cell": {"a": 10.21, "c": 10.089}, "sites": [["Zr", "4a", 0, 0, 0], ["Zr", "4b", 0.5, 0, 0.0346], ["Zr", "8c", 0.229, 0.729, 0.0233], ["Zr", "16d", 0.0297, 0.2443, 0.2508], ["O", "8c", 0.122, 0.622, 0.1802], ["O", "16d", 0.1036, 0.137, 0.6262], ["O", "16d", 0.1169, 0.1495, 0.8808], ["N", "8c", 0.1105, 0.6105, 0.8914], ["N", "8c", 0.1365, 0.6365, 0.6127]], "relaxed_in": "r²SCAN", "before_relaxation": {"source": "a calculated one from the Materials Project", "space_group": "I4cm", "cell": {"a": 10.326, "c": 10.205}, "sites": [["Zr", "4a", 0, 0, 0], ["Zr", "4b", 0.5, 0, 0.0351], ["Zr", "8c", 0.2284, 0.7284, 0.0239], ["Zr", "16d", 0.0304, 0.2443, 0.2514], ["O", "8c", 0.1224, 0.6224, 0.1798], ["O", "16d", 0.1039, 0.1365, 0.6274], ["O", "16d", 0.117, 0.1493, 0.8821], ["N", "8c", 0.1102, 0.6102, 0.8913], ["N", "8c", 0.1365, 0.6365, 0.6129]]}}, "notes_on_the_results": {"notes": ["Through its 8 O, Zr1 shares edges with 12 Zr. Through its 2 O and 4 N, Zr2 shares edges with 6 Zr, and corners with 6 Zr (Zr–N–Zr 126 to 133°). Through their 5 O and 2 N, Zr3 and Zr4 each share edges with 9 Zr, and corners with 3 Zr.", "Learned potentials relaxed some other structures of this formula and put them higher, and DFT didn't calculate them, so one may still be lower. The nearest is in space group P1, and is estimated to lie about 5 meV per atom higher.", "No moments survive from a start with parallel spins.", "The band gap is indirect, from the zone-boundary point k = (1, 0, 0) to Γ. The least direct gap lies at Γ. Here k is in the reciprocal axes of the conventional cell."]}, "run_times": {"relaxation_and_ground_state": ["The learned potential PET-MAD, first guess at the structure, which DFT may not use (44 atoms): 14 s on 4 vCPUs (AMD EPYC).", "r²SCAN single point, 2 runs (44 atoms): 17 s (3×3×3 k-mesh, spin-polarised) and 17 s (72 k-points) on 16 vCPUs (AMD EPYC).", "r²SCAN relaxation (44 atoms, 3×3×3 k-mesh, 5 steps): 19 s on 16 vCPUs (AMD EPYC).", "r²SCAN single point with band energies, 2 runs (44 atoms, 3×3×3 k-mesh): 19 s (bands at 13 k-points) and 24 s (bands at 25 k-points) on 16 vCPUs (AMD EPYC).", "Together these used 27 vCPU-minutes."]}}